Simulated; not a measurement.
{"fragment": "CH3CH", "formula": "C2H4", "face": "tetragonal MoSi₂(110)", "about": "Part of a network of reactions for the thermal atomic layer deposition of MoSi2 on itself. The slab was cut from the crystal at rev-vdW-DF2's lattice (a = 3.215, c = 7.867 Å), and is 6.8 Å thick, with its lowest 50% of atoms held and Mo and Si outermost. In rev-vdW-DF2 its surface energy is 8% above that of the lowest face that was tried, (112), at chemical potentials midway between those of the film's equilibria with its two neighbouring solids. In rev-vdW-DF2's tests of this slab with Cl, CO and an adatom, a finer k-mesh than the energies' moved an energy of adsorption by up to 0.005 eV (0.2%), a wider cell (where the site was the same) by 0.007 eV (0.3%), and more held layers by 0.04 eV (2.1%), where the percentages are of those energies' mean size. The film is taken to be this form of the crystal, though it may grow in another, or be amorphous.", "method": "Plane-wave PAW DFT. rev-vdW-DF2 made the structures and vibrations, from starts that learned potentials proposed, and r²SCAN+rVV10, optB88-vdW and RPBE are single points on those structures. optB88-vdW is close kin to rev-vdW-DF2, so their agreement shows little, and RPBE has no dispersion, so it binds large fragments too weakly. A star marks what is adsorbed. Each fragment is alone in its cell on a clean face, where a film that grows is crowded and rough. Energies are electronic, with no zero-point energy unless they say so. The slab is Mo28Si56, with its lowest 42 atoms held, in a cell of 1.25 nm² by 22.5 Å, with a dipole correction. Its k-mesh is 2×2 shifted for structures and 3×3 for energies, which are extrapolated from a Gaussian smearing of 0.2 eV. Each energy had a search for lower electronic states. rev-vdW-DF2's also tested for a magnet, and the other methods have spin only where it found one. Free molecules and solids were relaxed in rev-vdW-DF2 too, in cells and meshes of their own, and each method has one cutoff for them and the slab. Atoms count as bonded within 1.22 times the sum of their covalent radii plus 0.1 Å, and hollows of different stacking aren't told apart. Wavenumbers are with the slab held still, so by the reduced mass the stretch of a bond to one of its atoms is too low, by up to about half where that atom is much the lighter.", "search": "The learned potential PET-MAD relaxed 40 starts, which were made by docking it at random sites. It then tried 16 changes to the lowest. Another learned potential relaxed 96 more starts. DFT relaxed 5 of the proposed structures.", "known_errors": ["Against 9 binding energies of H, O and small molecules on Ru, Rh and Ir, derived from measurements, the mean absolute error was 0.33 eV (29% of the mean size) in rev-vdW-DF2, 0.49 (43%) in r²SCAN+rVV10, 0.33 (29%) in optB88-vdW and 0.29 (25%) in RPBE. In rev-vdW-DF2, all of them were too strong. RPBE's error is mostly that of NH₃ and two alkanes, which it binds too weakly or not at all. In rev-vdW-DF2, 7 differences between them of over 0.2 eV (0.61 on average) were 25% off, and 100% had the right sign. So rev-vdW-DF2 missed our pass mark (0.2 eV and 25%, with differences under 50% off and 85% right in sign). Trends between faces are barely tested. No measured case had a halogen, a precursor or a large ligand, or was on Mo or a compound.", "A random 75 early fragments were searched again, about three times as hard and from another seed. In rev-vdW-DF2 that found a state over 0.1 eV lower (3% of a mean formation energy) in 6 of them, by at most 0.8 eV. The larger ones among them had had about 50 to 65 starts on PET-MAD, where later ones have 112."], "formation_energy_eV": {"reaction": "2 CH4(g) → CH3CH* + 2 H2(g)", "rev-vdW-DF2": 1.16, "r²SCAN+rVV10": 1.29, "optB88-vdW": 1.2, "RPBE": 1.94, "range": "0.78 eV, 56% of their mean size (0.13 eV without RPBE)", "signs": "agree"}, "in_rev-vdW-DF2": {"bonded": "C to 1 Mo and 2 Si; H to 1 Mo", "bonds_to_the_slab_Å": {"C1–Si(s)": [1.94, 1.94], "C1–Mo(s)": [2.44], "H2–Mo(s)": [1.94]}, "own_bonds_Å": {"C1–H2": 1.2, "C1–C3": 1.53, "C3–H4": 1.1, "C3–H5": 1.1, "C3–H6": 1.1}, "bader_charge_e": -1.32, "bader_charges_e": {"C1": -1.29, "H2": -0.08, "C3": 0.05, "H4": 0.01, "H5": 0.01, "H6": -0.01}, "work_function_eV": {"clean": 4.45, "with_it": 4.22}, "d_band_centre_of_the_bonded_atoms_when_clean_eV": -0.11, "largest_move_of_a_slab_atom_Å": 0.09, "wavenumbers_cm-1": "121 134 185 297 422 449 708 998 1013 1027 1352 1416 1429 1522 1898 2907 2973 2977", "poses_and_their_eV_above_it_on_the_structures_mesh": [["C to 1 Mo and 2 Si; H to 1 Mo", 0.0], ["C to 1 Mo and 1 Si; C to 1 Mo; H to 1 Mo", 0.23], ["C to 2 Mo and 2 Si; H to 1 Mo", 0.29], ["C to 1 Mo and 1 Si", 0.3]], "structure_Å": "C1 0.00 0.00 1.37; H2 -0.22 -1.14 1.68; C3 0.12 0.62 2.77; H4 -0.82 0.50 3.34; H5 0.94 0.15 3.34; H6 0.33 1.70 2.70; Si(s) 1.40 0.15 0.03; Si(s) -1.24 0.65 0.03; Mo(s) -0.37 -1.92 -0.09"}, "run_times": ["a search for a fragment's poses with the learned potential PET-MAD (90 atoms): 246 s on 16 vCPUs (AMD EPYC).", "relaxations with a learned potential, and not DFT (90 atoms): 11 s on one shared H100.", "rev-vdW-DF2 relaxation of a slab, 6 runs (84 to 90 atoms): 23 to 159 s each on 16 vCPUs (AMD EPYC, Intel Xeon).", "rev-vdW-DF2 single point on a slab, with a search for lower electronic states, 3 runs (84 to 90 atoms): 35 to 324 s each on 16 vCPUs (AMD EPYC, Intel Xeon).", "r²SCAN+rVV10 single point on a slab, with a search for lower electronic states, 2 runs (84 to 90 atoms): 132 to 251 s each on 16 vCPUs (AMD EPYC, Intel Xeon).", "optB88-vdW single point on a slab, with a search for lower electronic states, 2 runs (84 to 90 atoms): 63 to 71 s each on 16 vCPUs (Intel Xeon).", "RPBE single point on a slab, with a search for lower electronic states, 2 runs (84 to 90 atoms): 48 to 101 s each on 16 vCPUs (AMD EPYC, Intel Xeon).", "rev-vdW-DF2 force constants of an adsorbate by finite differences in the DFT code (90 atoms): 1,179 s on 16 vCPUs (Intel Xeon)."]}